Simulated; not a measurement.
{"formula": "RaZn2P2", "space_group": "I4/mmm", "property": "relaxed structure and formation energy", "method": {"name": "r²SCAN", "program": "dft", "known_error": "On compounds other than oxides and halides in our tests, it missed measured formation enthalpies by 0.06 eV per atom and volumes by 1.6% on average."}, "notes": ["A learned potential took the relaxation's first steps, and DFT finished it. No distortion of lower symmetry was looked for, except any that an order of spins or orbitals brings, so the crystal may be unstable against one.", "The values with spin–orbit coupling rest on a further run, with no atom moved. All the others leave it out.", "The hull is built from a list of measured and predicted phases of these elements, in the same method. Most of those were relaxed by a learned potential and then loosely by DFT, which in a few left the potential's cell as it was.", "The formation energy is relative to bcc Ra, hcp Zn and black P (measured enthalpies usually start from red P or else from white P, which lies higher).", "Nearly all the compounds of Ra from which the hull is built are copies of like elements' compounds, so a missing competing phase is likelier than usual.", "Radium has no stable isotope, so this crystal is radioactive."], "caution": "Some of these results are doubtful; see the notes after them.", "values": {"formation_energy_eV_per_atom": -0.772, "energy_above_hull_meV_per_atom": 0, "cohesive_energy_eV_per_atom": 3.01, "band_gap_eV": 0.27, "gap_is_direct": false, "least_direct_gap_eV": 0.71, "density_g_per_cm3": 6.28, "volume_Å3_per_atom": 22.13, "magnetic_order": "none", "formation_energy_with_spin_orbit_eV_per_atom": -0.772, "band_gap_with_spin_orbit_eV": 0.25, "least_direct_gap_with_spin_orbit_eV": 0.7, "dimensions_of_bonding": 3, "is_polar": false, "nearest_neighbours_Å": {"Zn–P": 2.47, "Ra–P": 3.47}, "neighbours": {"Ra": "8 P at 3.47 Å [RaP₈ cube]", "Zn": "4 P at 2.47 Å and 4 Zn at 2.86 Å [ZnP₄ tetrahedron]", "P": "4 Zn at 2.47 Å and 4 Ra at 3.47 Å"}, "shortest_distances_of_other_pairs_Å": {"Ra–Zn": 3.94}, "lowest_mixture_of_other_formulas": [{"formula": "Ra2Zn2P3", "space_group": "C2/m", "share_of_atoms": 0.688, "formation_energy_eV_per_atom": -0.825, "structure_is_by_analogy": true}, {"formula": "Zn3P2", "space_group": "P4_2/nmc", "share_of_atoms": 0.263, "formation_energy_eV_per_atom": -0.277, "structure_is_from": "the Materials Project"}, {"formula": "RaZn13", "space_group": "Fm-3c", "share_of_atoms": 0.049, "formation_energy_eV_per_atom": -0.175, "structure_is_by_analogy": true}], "energy_above_that_mixture_meV_per_atom": -123}, "structure": {"cell": {"a": 4.047, "c": 13.51}, "sites": [["Ra", "2a", 0, 0, 0], ["Zn", "4d", 0, 0.5, 0.25], ["P", "4e", 0, 0, 0.3553]], "relaxed_in": "r²SCAN", "before_relaxation": {"source": "a guess, made by putting other elements into another crystal's structure, with its cell estimated from like compounds, by learned potentials and a fit to DFT's volumes", "space_group": "I4/mmm", "cell": {"a": 4.074, "c": 13.575}, "sites": [["Ra", "2a", 0, 0, 0], ["Zn", "4d", 0, 0.5, 0.25], ["P", "4e", 0, 0, 0.3523]]}}, "notes_on_the_results": {"notes": ["With a gap as narrow as this crystal's, r²SCAN can put the wrong valley lowest, as it does in Ge.", "Through its 8 P, Ra shares faces with 4 Ra, edges with 4 Ra and 8 Zn, and corners with 16 Zn. Through its 4 P, Zn shares edges with 4 Ra and 4 Zn, and corners with 8 Ra and 4 Zn (Zn–P–Zn 110°).", "Another structure of this formula, one built by analogy with a form of BaZn₂As₂, in space group Pnma, lies 7 meV per atom above the crystal.", "The relaxed crystal is itself among the listed phases, one built by analogy with a form of BaZn₂P₂.", "No moments survive from a start with parallel spins.", "The band gap is indirect, from Γ to the zone-boundary point k = (0, 0, 1). The least direct gap lies at a point near k = (0, 0, 0.8). Here k is in the reciprocal axes of the conventional cell.", "In r²SCAN, a gap as narrow as this crystal's is often half the real one, or less."]}, "run_times": {"relaxation_and_ground_state": ["The learned potential PET-MAD, first guess at the structure, which DFT may not use (5 atoms): 9 s on 4 vCPUs (AMD EPYC).", "r²SCAN single point, 6 runs (5 atoms): from 4 s (100 k-points, light settings) to 13 s (100 k-points, spin-polarised) on 4 vCPUs (Intel Xeon), summing to 52 s.", "r²SCAN relaxation (5 atoms, 147 k-points, 6 steps): 30 s on 4 vCPUs (Intel Xeon).", "r²SCAN single point with band energies, 2 runs (5 atoms, 243 k-points): 10 s (bands at 13 k-points) and 13 s (bands at 127 k-points) on 4 vCPUs (Intel Xeon).", "r²SCAN+SOC single point with band energies (5 atoms, 100 k-points, bands at 11 k-points): 19 s on 4 vCPUs (Intel Xeon).", "Together these used 8.9 vCPU-minutes."]}}